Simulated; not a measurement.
{"material": "amorphous SiO₂/largely crystalline HfO₂ with an oxide layer of Tl", "family": "dipole layers between amorphous silica and largely crystalline hafnia", "design": {"dopant": "Tl", "codopant": null, "share": 50}, "added_cations_1e14_per_cm2": {"Tl": 7.26}, "method": "Learned potentials made this structure. NEP89 quenched the two films, and PET-MAD relaxed them, and then, with every mass set to 25 u, melted the middle of the stack at 5000 K, held it at 3200 K for 4.5 ps, cooled it to 1400 K in 9 ps and then to 100 K, and relaxed it. r²SCAN at 500 eV (PAW, Γ point, dipole correction) then relaxed it for up to 12 steps, towards 0.12 eV/Å. Atoms tagged 0 stayed where the potentials put them, and those tagged 2 moved as one body. The undoped stacks' and crystalline oxides' values were calculated beforehand in the DFT code, with the same PAW files. A threshold shift is the vacuum step of a blank, which is the same stack with a layer of HfO₂, less this stack's.", "check_against_measurements": "This method missed its check: for six elements, differences between mean shifts were 0.32 V off, where 0.25 was allowed and predicting no change gives 0.44. That supports a large change's direction, and not its size. The other quantities are unchecked. No measured shift was compared for Tl.", "limits": "There is no silicon channel, gate metal or fixed charge, and the layer was put at the interface by hand. The potentials have no explicit long-range electrostatics. PET-MAD's energies favour large dipoles more than r²SCAN's do, so it probably exaggerates differences between layers. The slab's free faces can set its gap. The melt's height is fixed by an assumed volume for each oxide, which the added thickness mostly repeats.", "note": "This is one small glass. Its step scatters from glass to glass by 0.6 to 1.2 V, depending on the layer, so only the mean of many is a prediction. A state's shares are as the DFT code divides it among the atoms, and another division would give other shares.", "zero_of_the_shifts": "The blank only adds HfO₂ to HfO₂, which should shift nothing, yet its vacuum step lies 0.26 ± 0.05 V from that of the stack with no layer, for an unknown cause. So the zero of these shifts is unsure by about that much, and those from the blank were mostly more negative than the measured ones.", "threshold_shift_of_all_cells_V": {"mean": -1.111, "standard_error": 0.082, "cells": 122, "mean_from_the_stack_with_no_layer": -0.859}, "r2SCAN": {"vacuum_step_hafnia_less_silica_eV": -0.714, "slab_gap_eV": 3.039, "highest_filled_state_shares": {"O": 0.59, "Si": 0.0, "Hf": 0.04, "Tl": 0.37}, "lowest_empty_state_shares": {"O": 0.28, "Si": 0.0, "Hf": 0.04, "Tl": 0.68}, "threshold_shift_V": -1.077, "largest_force_left_eV_per_angstrom": 0.476, "dopants": {"Tl": {"effective_coordination_number": 2.99, "oxygen_bond_angstrom": 2.575, "share_of_its_oxygens_on_Si": 0.2, "share_of_its_oxygens_on_Hf": 0.85}}, "Si_O_Si_bridges": 48, "oxygens_on_one_Si": 1, "O_O_bonds": 0}, "structure_from_the_learned_potentials": {"cell_angstrom": [10.5, 10.5, 29.0], "elements": "O O Si O Si O Si O O O O Si O Si O O Si O O O O O O Si O O O O Si O O O Si Si Si O O Si O O Si O Si O O Si Si O O Si O Si Si O Si Si O O O O O O O O O O O Si O O Si Si Hf O O Hf O Hf Hf O O O O O O Hf O Hf O O O O O Hf Hf O Hf Hf O O Hf Hf O O Hf Hf Hf O O Hf O Hf O O O O O O Hf Hf O O O Hf O Hf O O O O O O O O O O O O Hf O O O Hf Hf O Tl Tl Tl Tl O Tl Tl Tl O Tl O", "tags": "111000110001001010101111110011110111101001001100010100001011100110110101222222112212222211212222122111211211212111222212121211211121111121121121111111111111", "positions_angstrom": [[7.066, 2.79, 10.617], [3.426, 5.579, 9.856], [0.575, 6.219, 10.829], [10.055, 2.446, 8.944], [4.059, 4.326, 5.994], [10.076, 6.903, 7.786], [3.386, 6.19, 11.336], [8.004, 1.221, 12.302], [9.13, 8.247, 5.907], [6.52, 6.773, 7.749], [8.006, 0.011, 5.839], [4.393, 8.874, 10.564], [5.602, 4.932, 5.928], [1.937, 6.441, 5.686], [1.145, 7.313, 9.752], [5.473, 0.71, 6.577], [6.309, 5.505, 11.808], [7.048, 4.171, 7.981], [7.2, 6.838, 12.179], [9.766, 10.467, 7.692], [9.036, 0.295, 10.096], [5.626, 8.091, 9.933], [3.613, 9.558, 9.327], [3.046, 0.58, 9.299], [4.888, 3.49, 9.342], [9.806, 6.867, 11.596], [3.003, 5.303, 5.148], [2.064, 6.485, 7.312], [8.99, 0.141, 11.689], [6.815, 4.226, 12.644], [2.112, 3.37, 9.312], [4.695, 5.679, 12.162], [3.913, 1.186, 6.421], [8.383, 7.644, 11.365], [6.47, 3.825, 9.515], [4.736, 9.944, 11.765], [7.207, 2.418, 14.169], [9.46, 9.825, 6.202], [6.522, 5.31, 10.226], [7.665, 1.368, 8.034], [1.809, 9.397, 5.944], [1.843, 5.93, 11.867], [6.841, 5.403, 6.926], [6.835, 9.361, 7.953], [8.101, 7.766, 9.765], [0.59, 3.303, 9.881], [6.793, 7.977, 8.808], [0.389, 10.054, 5.418], [3.007, 0.001, 5.711], [4.237, 1.019, 11.821], [3.948, 2.685, 5.702], [3.488, 4.195, 9.017], [1.074, 7.456, 8.147], [0.328, 6.162, 5.381], [9.141, 1.09, 8.708], [9.542, 6.713, 6.259], [2.681, 1.03, 12.437], [3.537, 4.511, 7.475], [4.023, 1.406, 10.283], [5.335, 1.918, 12.524], [0.099, 4.832, 10.128], [3.166, 1.264, 7.866], [1.465, 8.93, 7.506], [0.716, 2.606, 11.357], [3.465, 7.809, 11.342], [2.218, 7.992, 5.182], [0.061, 0.251, 12.234], [6.918, 2.515, 12.465], [8.254, 5.712, 6.146], [1.596, 0.541, 10.046], [6.946, 0.243, 7.083], [1.275, 1.093, 11.56], [9.791, 8.886, 23.414], [2.787, 2.389, 21.846], [8.036, 4.793, 23.841], [8.04, 0.979, 22.326], [9.785, 2.391, 21.843], [4.538, 0.979, 22.329], [4.521, 5.161, 18.721], [8.119, 1.089, 20.204], [2.788, 7.637, 21.829], [1.039, 10.031, 23.846], [7.919, 8.869, 19.672], [8.042, 10.035, 23.847], [9.789, 5.109, 22.026], [6.29, 8.888, 23.418], [6.288, 10.364, 22.037], [1.041, 6.224, 22.309], [2.529, 4.347, 18.93], [4.546, 1.208, 20.093], [4.536, 10.034, 23.852], [9.554, 6.384, 17.842], [9.794, 7.637, 21.826], [2.79, 3.642, 23.427], [6.288, 3.645, 23.422], [8.037, 2.349, 23.798], [2.924, 2.493, 19.746], [9.787, 3.643, 23.425], [9.79, 10.363, 22.03], [1.935, 7.209, 17.287], [4.659, 0.429, 17.779], [8.297, 4.78, 18.361], [4.54, 2.347, 23.802], [8.145, 3.615, 16.692], [6.164, 7.829, 19.651], [1.039, 0.978, 22.325], [9.798, 2.385, 19.764], [9.987, 9.11, 18.292], [1.039, 7.588, 23.785], [9.593, 7.577, 19.571], [1.039, 4.787, 23.843], [1.1, 5.452, 17.994], [6.26, 4.248, 18.351], [4.601, 6.529, 20.2], [6.289, 5.11, 22.021], [8.042, 7.595, 23.78], [6.284, 2.39, 21.842], [2.791, 5.107, 22.029], [3.858, 7.453, 16.675], [8.04, 6.228, 22.307], [0.809, 6.568, 20.001], [4.54, 4.791, 23.843], [7.934, 6.338, 19.952], [2.789, 8.886, 23.417], [3.038, 1.621, 17.936], [8.331, 10.434, 18.407], [1.035, 2.344, 23.799], [3.844, 5.319, 16.824], [9.714, 1.33, 18.11], [5.29, 1.206, 16.004], [6.291, 7.64, 21.828], [5.373, 9.441, 18.989], [8.079, 3.585, 19.965], [10.214, 4.08, 18.808], [7.97, 0.054, 16.389], [1.121, 1.54, 20.202], [4.542, 7.594, 23.78], [5.538, 6.961, 17.863], [6.311, 2.608, 19.777], [2.789, 10.362, 22.033], [4.268, 7.459, 14.795], [6.587, 1.399, 18.168], [4.539, 6.226, 22.308], [7.158, 1.866, 16.058], [4.604, 3.676, 20.115], [6.158, 9.458, 14.476], [2.855, 3.551, 15.403], [2.479, 8.701, 13.811], [10.241, 8.047, 16.065], [3.748, 9.457, 16.809], [1.105, 0.588, 16.718], [9.578, 4.423, 14.739], [2.404, 8.81, 19.646], [0.909, 4.578, 16.267], [5.946, 5.235, 15.221], [8.49, 9.121, 12.044]]}, "structure_after_r2SCAN": {"cell_angstrom": [10.5, 10.5, 29.0], "elements": "O O Si O Si O Si O O O O Si O Si O O Si O O O O O O Si O O O O Si O O O Si Si Si O O Si O O Si O Si O O Si Si O O Si O Si Si O Si Si O O O O O O O O O O O Si O O Si Si Hf O O Hf O Hf Hf O O O O O O Hf O Hf O O O O O Hf Hf O Hf Hf O O Hf Hf O O Hf Hf Hf O O Hf O Hf O O O O O O Hf Hf O O O Hf O Hf O O O O O O O O O O O O Hf O O O Hf Hf O Tl Tl Tl Tl O Tl Tl Tl O Tl O", "tags": "111000110001001010101111110011110111101001001100010100001011100110110101222222112212222211212222122111211211212111222212121211211121111121121121111111111111", "positions_angstrom": [[7.062, 2.815, 10.602], [3.41, 5.6, 9.837], [0.552, 6.228, 10.819], [10.055, 2.446, 8.944], [4.059, 4.326, 5.994], [10.076, 6.903, 7.786], [3.366, 6.239, 11.306], [8.019, 1.292, 12.327], [9.13, 8.247, 5.907], [6.52, 6.773, 7.749], [8.006, 0.011, 5.839], [4.395, 8.889, 10.539], [5.602, 4.932, 5.928], [1.937, 6.441, 5.686], [1.132, 7.321, 9.745], [5.473, 0.71, 6.577], [6.296, 5.546, 11.783], [7.048, 4.171, 7.981], [7.187, 6.876, 12.145], [9.766, 10.467, 7.692], [9.008, 0.321, 10.101], [5.603, 8.067, 9.905], [3.627, 9.581, 9.295], [3.033, 0.587, 9.301], [4.878, 3.501, 9.338], [9.794, 6.895, 11.584], [3.003, 5.303, 5.148], [2.064, 6.485, 7.312], [8.964, 0.186, 11.699], [6.797, 4.27, 12.6], [2.096, 3.391, 9.284], [4.675, 5.741, 12.143], [3.913, 1.186, 6.421], [8.373, 7.688, 11.361], [6.458, 3.845, 9.514], [4.788, 9.978, 11.684], [7.15, 2.537, 14.17], [9.46, 9.825, 6.202], [6.483, 5.339, 10.201], [7.665, 1.368, 8.034], [1.809, 9.397, 5.944], [1.827, 5.949, 11.852], [6.841, 5.403, 6.926], [6.835, 9.361, 7.953], [8.104, 7.793, 9.757], [0.587, 3.312, 9.88], [6.793, 7.977, 8.808], [0.389, 10.054, 5.418], [3.007, 0.001, 5.711], [4.236, 1.021, 11.798], [3.948, 2.685, 5.702], [3.48, 4.204, 9.021], [1.074, 7.456, 8.147], [0.328, 6.162, 5.381], [9.141, 1.09, 8.708], [9.542, 6.713, 6.259], [2.677, 0.982, 12.428], [3.537, 4.511, 7.475], [3.976, 1.449, 10.278], [5.32, 1.944, 12.496], [0.08, 4.839, 10.124], [3.166, 1.264, 7.866], [1.465, 8.93, 7.506], [0.75, 2.62, 11.351], [3.42, 7.853, 11.296], [2.218, 7.992, 5.182], [0.041, 0.285, 12.224], [6.901, 2.568, 12.464], [8.254, 5.712, 6.146], [1.577, 0.54, 10.035], [6.946, 0.243, 7.083], [1.277, 1.096, 11.555], [9.276, 9.626, 23.433], [2.272, 3.129, 21.865], [7.521, 5.533, 23.86], [7.524, 1.719, 22.345], [9.27, 3.131, 21.862], [4.023, 1.719, 22.348], [4.031, 5.904, 18.723], [7.558, 1.843, 20.271], [2.272, 8.377, 21.848], [0.524, 10.771, 23.865], [7.52, 9.567, 19.995], [7.527, 10.775, 23.866], [9.274, 5.85, 22.046], [5.774, 9.628, 23.437], [5.772, 11.104, 22.056], [0.525, 6.965, 22.328], [2.038, 5.046, 18.836], [4.063, 1.918, 20.078], [4.02, 10.775, 23.871], [9.039, 7.107, 17.861], [9.279, 8.377, 21.846], [2.274, 4.382, 23.446], [5.773, 4.386, 23.441], [7.522, 3.089, 23.817], [2.425, 3.199, 19.728], [9.272, 4.384, 23.444], [9.275, 11.104, 22.05], [1.586, 7.897, 17.408], [4.283, 1.198, 17.764], [7.806, 5.483, 18.323], [4.025, 3.087, 23.822], [7.649, 4.359, 16.634], [5.755, 8.518, 19.695], [0.524, 1.718, 22.344], [9.27, 3.079, 19.746], [9.383, 9.826, 18.35], [0.524, 8.329, 23.804], [9.095, 8.293, 19.618], [0.524, 5.527, 23.862], [0.571, 6.192, 17.998], [5.779, 5.03, 18.414], [4.109, 7.304, 20.209], [5.774, 5.851, 22.04], [7.526, 8.335, 23.799], [5.769, 3.13, 21.861], [2.276, 5.848, 22.048], [3.403, 8.131, 16.643], [7.524, 6.968, 22.326], [0.334, 7.32, 20.012], [4.025, 5.532, 23.862], [7.381, 7.084, 19.92], [2.273, 9.626, 23.436], [2.586, 2.287, 17.938], [7.599, 11.069, 18.616], [0.519, 3.084, 23.818], [3.539, 5.977, 16.749], [8.981, 2.022, 18.114], [4.917, 2.051, 16.009], [5.776, 8.38, 21.847], [5.433, 10.289, 18.827], [7.605, 4.33, 19.958], [9.725, 4.752, 18.748], [7.341, 0.528, 16.541], [0.607, 2.261, 20.172], [4.027, 8.334, 23.799], [5.049, 7.722, 17.905], [5.806, 3.402, 19.817], [2.274, 11.102, 22.052], [3.621, 7.944, 14.725], [6.122, 2.242, 18.191], [4.024, 6.966, 22.327], [6.857, 2.462, 16.112], [4.067, 4.418, 20.12], [5.476, 10.258, 14.744], [2.354, 4.177, 15.525], [1.627, 8.399, 13.62], [9.128, 8.96, 16.058], [3.603, 10.13, 16.758], [0.497, 1.095, 16.982], [9.146, 5.084, 14.709], [1.983, 9.407, 19.657], [0.45, 5.416, 16.222], [5.351, 5.994, 15.06], [8.483, 9.16, 12.036]]}, "run_times": ["melt and quench of 2 cells with the learned potential PET-MAD, 64 runs (156 atoms): 1,839 to 5,260 s each on 4 vCPUs (AMD EPYC, Intel Xeon).", "r²SCAN relaxation, 122 runs (156 atoms): 89 to 1,435 s each on 16 vCPUs (AMD EPYC, Intel Xeon).", "HSE06 single point, 4 runs (156 atoms): 441 to 870 s each on 16 vCPUs (AMD EPYC, Intel Xeon)."]}